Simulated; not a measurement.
{"formula": "C12H7N2O7Pr", "space_group": "Cc", "property": "Bader charges", "method": {"name": "r²SCAN+rVV10, with Bader's analysis of the density", "program": "our DFT code", "known_error": "In our tests on ten compounds of lanthanides with 4f in the core, our DFT code's charge on the lanthanide was 0.03 to 0.08 e higher than VASP's, and no other element's differed by more."}, "notes": ["Sites are numbered by element in the order of the structure's list, and are given only where an element's atoms differ by 0.05 e or more.", "A Bader charge is not an oxidation state: in a salt it's usually smaller, and in an alloy it also counts how the atoms share the space.", "Our own script averages the atoms' charges, and gives any maximum of the density on a bond between two like atoms of a non-metal or metalloid to those atoms.", "The remaining notes are on the crystal's structure and ground state.", "Pr is calculated as trivalent, with its 4f electrons held in the core, so their moment and levels are left out. Its PAW file is pslibrary's, regenerated with an added f projector that was set by agreement with VASP.", "Pr's filled 4f level can really lie above the anions' bands, and narrow the gap greatly.", "The gap in r²SCAN+rVV10 is usually too narrow, unless a real 4f level lies inside it."], "values": {"mean_charges_e": {"Pr": 2.34, "C": 0.58, "O": -1.28, "N": -1.34, "H": 0.34}, "charges_of_unlike_sites_e": {"C1": 1.73, "C2": 1.72, "C3": 0.53, "C4": -0.02, "C5": 0.54, "C6": 0.55, "C7": 0.54, "C8": -0.01, "C9": -0.02, "C10": 0.66, "C11": 0.72, "C12": -0.02, "O1": -1.28, "O2": -1.3, "O3": -1.23, "O4": -1.28, "O5": -1.25, "O6": -1.28, "O7": -1.3, "H1": 0.12, "H2": 0.09, "H3": 0.09, "H4": 0.66, "H5": 0.13, "H6": 0.63, "H7": 0.63}, "mean_basin_volumes_Å3": {"Pr": 17.2, "C": 8.4, "O": 16.4, "N": 12.1, "H": 4.2}}, "structure": {"cell": {"a": 17.357, "b": 10.608, "c": 6.765, "beta": 111.05}, "sites": [["Pr", "4a", 0.0013, 0.2486, -0.0076], ["C", "4a", 0.006, 0.4438, 0.4026], ["C", "4a", 0.0743, -0.0013, 0.7901], ["C", "4a", 0.0882, 0.4561, 0.5761], ["C", "4a", 0.1348, 0.3504, 0.6671], ["C", "4a", 0.1525, 0.0752, 0.3409], ["C", "4a", 0.1918, 0.4055, 0.2732], ["C", "4a", 0.2113, 0.2711, 0.3284], ["C", "4a", 0.2128, 0.3682, 0.8141], ["C", "4a", 0.2295, 0.0207, 0.4461], ["C", "4a", 0.2437, 0.4901, 0.8682], ["C", "4a", 0.2926, 0.2202, 0.4235], ["C", "4a", 0.2992, 0.0926, 0.4846], ["O", "4a", 0.0064, 0.0549, 0.1912], ["O", "4a", 0.0813, 0.1116, 0.8526], ["O", "4a", 0.3188, 0.4997, 0.5139], ["O", "4a", 0.3586, 0.2881, 0.451], ["O", "4a", 0.4164, 0.2791, 0.0958], ["O", "4a", 0.4627, 0.0415, 0.3437], ["O", "4a", 0.4856, 0.1637, 0.8197], ["N", "4a", 0.1154, 0.4266, 0.1316], ["N", "4a", 0.1449, 0.1962, 0.284], ["H", "4a", 0.1097, 0.2572, 0.6202], ["H", "4a", 0.2332, 0.0771, 0.9944], ["H", "4a", 0.2522, 0.2897, 0.891], ["H", "4a", 0.3425, 0.4114, 0.5005], ["H", "4a", 0.36, 0.0527, 0.5636], ["H", "4a", 0.3927, 0.3634, 0.0621], ["H", "4a", 0.4389, 0.2572, -0.0125]], "relaxed_in": "r²SCAN+rVV10", "starting_structure": "a measured one from the Crystallography Open Database"}, "ground_state": {"method": "r²SCAN+rVV10", "program": "our DFT code", "energy_above_hull_meV_per_atom": 186, "magnetic_order_without_4f_moments": "none"}, "run_times": {"this_property": ["Our DFT code, r²SCAN+rVV10 single point with Bader charges (58 atoms, 72 k-points): 55 s on 16 vCPUs (AMD EPYC)."]}}